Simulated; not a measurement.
{"series": "The resistance that guests add to the Σ11 (113)[1-10] symmetric tilt boundary of Mo (bcc)", "what_changes": "the guest", "about": "These values are gathered from the members' own records, and the series may have further members that aren't given here. A pair of members is compared in the methods that have both. The methods disagree on it if two put it in opposite orders, each by more than any stated margin, and it's otherwise too close to tell if one is within that margin. Signs are counted likewise. A percentage is null where the mean size is within the margin. Agreement between methods doesn't show that they're right.", "quantities": [{"quantity": "the added specific resistance at 1.01 guests per nm², in fΩ m²", "methods_and_checks": [{"for": ["Ag", "Al", "B", "C", "Cl", "Cu", "F", "H", "Mg", "N", "Ni", "O", "P", "Ru", "S", "Si", "Sn", "Ta", "Ti", "W", "Zn"], "about": "Landauer transmission from plane-wave DFT, in r²SCAN, PBEsol and LAK (the meta-GGA of Lebeda, Aschebrock and Kümmel), across one flat, ordered boundary that r²SCAN relaxed from potentials' proposals. The resistance leaves out the perfect crystals' ballistic one. We found no usable measurement of what a known amount of an impurity adds to a boundary's resistance. On elemental metals' clean boundaries this method missed its lab check, as in earlier studies, since real polycrystals resisted up to several times as much. The guests are an ordered array, relaxed from the lowest site that a dilute search found."}, {"for": ["Mn"], "about": "The resistance leaves out the perfect crystals' ballistic one. We found no usable measurement of what a known amount of an impurity adds to a boundary's resistance. On elemental metals' clean boundaries this method missed its lab check, as in earlier studies, since real polycrystals resisted up to several times as much. The guests are an ordered array, relaxed from the lowest site that a dilute search found."}], "members": [{"member": "Ag", "note": "The clean boundary has 0.858 fΩ m² in r²SCAN. In r²SCAN and PBEsol and LAK this cell or the clean one lacks the second, refined self-consistent run, so their difference is less sure. In the transmission's longer slab r²SCAN leaves a force of 0.15 eV/Å on a relaxed atom.", "r²SCAN": 0.024, "PBEsol": 0.026, "LAK": 0.02}, {"member": "Al", "note": "The clean boundary has 0.858 fΩ m² in r²SCAN. In r²SCAN and PBEsol and LAK this cell or the clean one lacks the second, refined self-consistent run, so their difference is less sure. In the transmission's longer slab r²SCAN leaves a force of 0.14 eV/Å on a relaxed atom.", "r²SCAN": 0.029, "PBEsol": 0.035, "LAK": 0.022}, {"member": "B", "note": "The clean boundary has 0.858 fΩ m² in r²SCAN. In r²SCAN and PBEsol and LAK this cell or the clean one lacks the second, refined self-consistent run, so their difference is less sure. In the transmission's longer slab r²SCAN leaves a force of 0.15 eV/Å on a relaxed atom. An atom moved by 0.2 Å in the last relaxation, so this form differs from the bicrystal's.", "r²SCAN": -0.019, "PBEsol": -0.02, "LAK": -0.02}, {"member": "C", "note": "The clean boundary has 0.858 fΩ m² in r²SCAN. In r²SCAN and PBEsol and LAK this cell or the clean one lacks the second, refined self-consistent run, so their difference is less sure. In the transmission's longer slab r²SCAN leaves a force of 0.15 eV/Å on a relaxed atom.", "r²SCAN": -0.028, "PBEsol": -0.026, "LAK": -0.034}, {"member": "Cl", "note": "The clean boundary has 0.858 fΩ m² in r²SCAN. In r²SCAN and PBEsol and LAK this cell or the clean one lacks the second, refined self-consistent run, so their difference is less sure. In the transmission's longer slab r²SCAN leaves a force of 0.15 eV/Å on a relaxed atom.", "r²SCAN": 0.086, "PBEsol": 0.078, "LAK": 0.099}, {"member": "Cu", "note": "The clean boundary has 0.858 fΩ m² in r²SCAN. In r²SCAN and PBEsol and LAK this cell or the clean one lacks the second, refined self-consistent run, so their difference is less sure. In the transmission's longer slab r²SCAN leaves a force of 0.14 eV/Å on a relaxed atom.", "r²SCAN": 0.037, "PBEsol": 0.036, "LAK": 0.039}, {"member": "F", "note": "The clean boundary has 0.858 fΩ m² in r²SCAN. In r²SCAN and PBEsol and LAK this cell or the clean one lacks the second, refined self-consistent run, so their difference is less sure. In the transmission's longer slab r²SCAN leaves a force of 0.15 eV/Å on a relaxed atom.", "r²SCAN": 0.056, "PBEsol": 0.046, "LAK": 0.067}, {"member": "H", "note": "The clean boundary has 0.858 fΩ m² in r²SCAN. In r²SCAN and PBEsol and LAK this cell or the clean one lacks the second, refined self-consistent run, so their difference is less sure. In the transmission's longer slab r²SCAN leaves a force of 0.14 eV/Å on a relaxed atom.", "r²SCAN": -0.009, "PBEsol": -0.011, "LAK": -0.007}, {"member": "Mg", "note": "The clean boundary has 0.858 fΩ m² in r²SCAN. In r²SCAN and PBEsol and LAK this cell or the clean one lacks the second, refined self-consistent run, so their difference is less sure. In the transmission's longer slab r²SCAN leaves a force of 0.15 eV/Å on a relaxed atom. An atom moved by 0.2 Å in the last relaxation, so this form differs from the bicrystal's.", "r²SCAN": 0.03, "PBEsol": 0.032, "LAK": 0.024}, {"member": "Mn", "r²SCAN": 0.038, "PBEsol": 0.021, "LDA": 0.021}, {"member": "N", "note": "The clean boundary has 0.858 fΩ m² in r²SCAN. In r²SCAN and PBEsol and LAK this cell or the clean one lacks the second, refined self-consistent run, so their difference is less sure. In the transmission's longer slab r²SCAN leaves a force of 0.15 eV/Å on a relaxed atom.", "r²SCAN": -0.031, "PBEsol": -0.026, "LAK": -0.039}, {"member": "Ni", "note": "The clean boundary has 0.858 fΩ m² in r²SCAN. In r²SCAN and PBEsol and LAK this cell or the clean one lacks the second, refined self-consistent run, so their difference is less sure. In the transmission's longer slab r²SCAN leaves a force of 0.14 eV/Å on a relaxed atom.", "r²SCAN": 0.046, "PBEsol": 0.04, "LAK": 0.052}, {"member": "O", "note": "The clean boundary has 0.858 fΩ m² in r²SCAN. In r²SCAN and PBEsol and LAK this cell or the clean one lacks the second, refined self-consistent run, so their difference is less sure. In the transmission's longer slab r²SCAN leaves a force of 0.14 eV/Å on a relaxed atom.", "r²SCAN": 0.086, "PBEsol": 0.084, "LAK": 0.087}, {"member": "P", "note": "The clean boundary has 0.858 fΩ m² in r²SCAN. In r²SCAN and PBEsol and LAK this cell or the clean one lacks the second, refined self-consistent run, so their difference is less sure. In the transmission's longer slab r²SCAN leaves a force of 0.14 eV/Å on a relaxed atom.", "r²SCAN": 0.017, "PBEsol": 0.024, "LAK": 0.007}, {"member": "Ru", "note": "The clean boundary has 0.858 fΩ m² in r²SCAN. In r²SCAN and PBEsol and LAK this cell or the clean one lacks the second, refined self-consistent run, so their difference is less sure. In the transmission's longer slab r²SCAN leaves a force of 0.15 eV/Å on a relaxed atom.", "r²SCAN": 0.029, "PBEsol": 0.025, "LAK": 0.031}, {"member": "S", "note": "The clean boundary has 0.858 fΩ m² in r²SCAN. In r²SCAN and PBEsol and LAK this cell or the clean one lacks the second, refined self-consistent run, so their difference is less sure. In the transmission's longer slab r²SCAN leaves a force of 0.15 eV/Å on a relaxed atom.", "r²SCAN": -0.01, "PBEsol": -0.01, "LAK": -0.011}, {"member": "Si", "note": "The clean boundary has 0.858 fΩ m² in r²SCAN. In r²SCAN and PBEsol and LAK this cell or the clean one lacks the second, refined self-consistent run, so their difference is less sure. In the transmission's longer slab r²SCAN leaves a force of 0.14 eV/Å on a relaxed atom.", "r²SCAN": 0.022, "PBEsol": 0.028, "LAK": 0.014}, {"member": "Sn", "note": "The clean boundary has 0.858 fΩ m² in r²SCAN. In r²SCAN and PBEsol and LAK this cell or the clean one lacks the second, refined self-consistent run, so their difference is less sure. In the transmission's longer slab r²SCAN leaves a force of 0.15 eV/Å on a relaxed atom. An atom moved by 0.3 Å in the last relaxation, so this form differs from the bicrystal's.", "r²SCAN": 0.013, "PBEsol": 0.017, "LAK": 0.005}, {"member": "Ta", "note": "The clean boundary has 0.858 fΩ m² in r²SCAN. In r²SCAN and PBEsol and LAK this cell or the clean one lacks the second, refined self-consistent run, so their difference is less sure. In the transmission's longer slab r²SCAN leaves a force of 0.14 eV/Å on a relaxed atom.", "r²SCAN": -0.005, "PBEsol": -0.008, "LAK": -0.001}, {"member": "Ti", "note": "The clean boundary has 0.858 fΩ m² in r²SCAN. In r²SCAN and PBEsol and LAK this cell or the clean one lacks the second, refined self-consistent run, so their difference is less sure. In the transmission's longer slab r²SCAN leaves a force of 0.14 eV/Å on a relaxed atom.", "r²SCAN": -0.004, "PBEsol": -0.007, "LAK": -0.002}, {"member": "W", "note": "The clean boundary has 0.858 fΩ m² in r²SCAN. In r²SCAN the guest hardly binds to this boundary, if at all, so it wouldn't gather there. Its site lies 3.8 Å from the plane, inside a grain. In r²SCAN and PBEsol and LAK this cell or the clean one lacks the second, refined self-consistent run, so their difference is less sure. In the transmission's longer slab r²SCAN leaves a force of 0.15 eV/Å on a relaxed atom.", "r²SCAN": 0.009, "PBEsol": 0.006, "LAK": 0.009}, {"member": "Zn", "note": "The clean boundary has 0.858 fΩ m² in r²SCAN. In r²SCAN and PBEsol and LAK this cell or the clean one lacks the second, refined self-consistent run, so their difference is less sure. In the transmission's longer slab r²SCAN leaves a force of 0.14 eV/Å on a relaxed atom.", "r²SCAN": 0.029, "PBEsol": 0.033, "LAK": 0.026}], "agreement": {"margin": 0.026, "PBEsol against r²SCAN": {"on_each_member's_sign": {"agree": 8, "disagree": 0, "too_close_to_tell": 14}, "on_each_pair's_order": {"agree": 122, "disagree": 0, "too_close_to_tell": 109}, "mean_difference": -0.001, "mean_absolute_difference_as_percent_of_the_mean_size": 14.9, "mean_absolute_difference_in_changes_between_members_as_percent_of_their_mean_size": 17.9}, "LAK against r²SCAN": {"on_each_member's_sign": {"agree": 8, "disagree": 0, "too_close_to_tell": 13}, "on_each_pair's_order": {"agree": 111, "disagree": 0, "too_close_to_tell": 99}, "mean_difference": -0.000905, "mean_absolute_difference_as_percent_of_the_mean_size": 17.0, "mean_absolute_difference_in_changes_between_members_as_percent_of_their_mean_size": 19.4}}}, {"quantity": "the added specific resistance at 3.04 guests per nm², in fΩ m²", "methods_and_checks": [{"for": ["Ag", "Al", "B", "C", "Cl", "Cu", "F", "H", "Mg", "N", "Ni", "O", "P", "Ru", "S", "Si", "Sn", "Ta", "Ti", "W", "Zn"], "about": "Landauer transmission from plane-wave DFT, in r²SCAN, PBEsol and LAK (the meta-GGA of Lebeda, Aschebrock and Kümmel), across one flat, ordered boundary that r²SCAN relaxed from potentials' proposals. The resistance leaves out the perfect crystals' ballistic one. We found no usable measurement of what a known amount of an impurity adds to a boundary's resistance. On elemental metals' clean boundaries this method missed its lab check, as in earlier studies, since real polycrystals resisted up to several times as much. The guests are an ordered array, relaxed from the lowest site that a dilute search found."}, {"for": ["Mn"], "about": "The resistance leaves out the perfect crystals' ballistic one. We found no usable measurement of what a known amount of an impurity adds to a boundary's resistance. On elemental metals' clean boundaries this method missed its lab check, as in earlier studies, since real polycrystals resisted up to several times as much. The guests are an ordered array, relaxed from the lowest site that a dilute search found."}], "members": [{"member": "Ag", "note": "The clean boundary has 0.858 fΩ m² in r²SCAN. In r²SCAN and PBEsol and LAK this cell or the clean one lacks the second, refined self-consistent run, so their difference is less sure. In the transmission's longer slab r²SCAN leaves a force of 0.17 eV/Å on a relaxed atom.", "r²SCAN": 0.233, "PBEsol": 0.208, "LAK": 0.266}, {"member": "Al", "note": "The clean boundary has 0.858 fΩ m² in r²SCAN. In r²SCAN and PBEsol and LAK this cell or the clean one lacks the second, refined self-consistent run, so their difference is less sure. In the transmission's longer slab r²SCAN leaves a force of 0.17 eV/Å on a relaxed atom.", "r²SCAN": 0.237, "PBEsol": 0.22, "LAK": 0.261}, {"member": "B", "note": "The clean boundary has 0.858 fΩ m² in r²SCAN. In r²SCAN and PBEsol and LAK this cell or the clean one lacks the second, refined self-consistent run, so their difference is less sure. In the transmission's longer slab r²SCAN leaves a force of 0.17 eV/Å on a relaxed atom.", "r²SCAN": 0.074, "PBEsol": 0.062, "LAK": 0.093}, {"member": "C", "note": "The clean boundary has 0.858 fΩ m² in r²SCAN. In r²SCAN and PBEsol and LAK this cell or the clean one lacks the second, refined self-consistent run, so their difference is less sure. In the transmission's longer slab r²SCAN leaves a force of 0.17 eV/Å on a relaxed atom.", "r²SCAN": 0.066, "PBEsol": 0.062, "LAK": 0.076}, {"member": "Cl", "note": "The clean boundary has 0.858 fΩ m² in r²SCAN. From its start at the searched site the grains slid by 0.5 Å, and neighbours' distances changed by up to 1.5 Å. So the boundary has changed its form, and the added resistance includes that. In r²SCAN and PBEsol and LAK this cell or the clean one lacks the second, refined self-consistent run, so their difference is less sure. In the transmission's longer slab r²SCAN leaves a force of 0.17 eV/Å on a relaxed atom.", "r²SCAN": 0.399, "PBEsol": 0.367, "LAK": 0.435}, {"member": "Cu", "note": "The clean boundary has 0.858 fΩ m² in r²SCAN. In r²SCAN and PBEsol and LAK this cell or the clean one lacks the second, refined self-consistent run, so their difference is less sure. In the transmission's longer slab r²SCAN leaves a force of 0.16 eV/Å on a relaxed atom.", "r²SCAN": 0.253, "PBEsol": 0.225, "LAK": 0.29}, {"member": "F", "note": "The clean boundary has 0.858 fΩ m² in r²SCAN. From its start at the searched site the grains slid by 0.3 Å, and neighbours' distances changed by up to 1.4 Å. So the boundary has changed its form, and the added resistance includes that. In r²SCAN and PBEsol and LAK this cell or the clean one lacks the second, refined self-consistent run, so their difference is less sure. In the transmission's longer slab r²SCAN leaves a force of 0.15 eV/Å on a relaxed atom.", "r²SCAN": 0.201, "PBEsol": 0.194, "LAK": 0.205}, {"member": "H", "note": "The clean boundary has 0.858 fΩ m² in r²SCAN. In r²SCAN and PBEsol and LAK this cell or the clean one lacks the second, refined self-consistent run, so their difference is less sure. In the transmission's longer slab r²SCAN leaves a force of 0.16 eV/Å on a relaxed atom.", "r²SCAN": 0.011, "PBEsol": 0.011, "LAK": 0.009}, {"member": "Mg", "note": "The clean boundary has 0.858 fΩ m² in r²SCAN. In r²SCAN and PBEsol and LAK this cell or the clean one lacks the second, refined self-consistent run, so their difference is less sure. In the transmission's longer slab r²SCAN leaves a force of 0.16 eV/Å on a relaxed atom.", "r²SCAN": 0.207, "PBEsol": 0.182, "LAK": 0.247}, {"member": "Mn", "r²SCAN": 0.116, "PBEsol": 0.052, "LDA": 0.051}, {"member": "N", "note": "The clean boundary has 0.858 fΩ m² in r²SCAN. In r²SCAN and PBEsol and LAK this cell or the clean one lacks the second, refined self-consistent run, so their difference is less sure. In the transmission's longer slab r²SCAN leaves a force of 0.17 eV/Å on a relaxed atom.", "r²SCAN": 0.074, "PBEsol": 0.067, "LAK": 0.09}, {"member": "Ni", "note": "The clean boundary has 0.858 fΩ m² in r²SCAN. In r²SCAN and PBEsol and LAK this cell or the clean one lacks the second, refined self-consistent run, so their difference is less sure. In the transmission's longer slab r²SCAN leaves a force of 0.16 eV/Å on a relaxed atom.", "r²SCAN": 0.194, "PBEsol": 0.164, "LAK": 0.242}, {"member": "O", "note": "The clean boundary has 0.858 fΩ m² in r²SCAN. In r²SCAN and PBEsol and LAK this cell or the clean one lacks the second, refined self-consistent run, so their difference is less sure. In the transmission's longer slab r²SCAN leaves a force of 0.16 eV/Å on a relaxed atom.", "r²SCAN": 0.22, "PBEsol": 0.199, "LAK": 0.239}, {"member": "P", "note": "The clean boundary has 0.858 fΩ m² in r²SCAN. In r²SCAN and PBEsol and LAK this cell or the clean one lacks the second, refined self-consistent run, so their difference is less sure. In the transmission's longer slab r²SCAN leaves a force of 0.16 eV/Å on a relaxed atom.", "r²SCAN": 0.259, "PBEsol": 0.233, "LAK": 0.288}, {"member": "Ru", "note": "The clean boundary has 0.858 fΩ m² in r²SCAN. In r²SCAN and PBEsol and LAK this cell or the clean one lacks the second, refined self-consistent run, so their difference is less sure. In the transmission's longer slab r²SCAN leaves a force of 0.15 eV/Å on a relaxed atom.", "r²SCAN": 0.113, "PBEsol": 0.094, "LAK": 0.135}, {"member": "S", "note": "The clean boundary has 0.858 fΩ m² in r²SCAN. From its start at the searched site the grains slid by 0.0 Å, and neighbours' distances changed by up to 0.8 Å. So the boundary has changed its form, and the added resistance includes that. In r²SCAN and PBEsol and LAK this cell or the clean one lacks the second, refined self-consistent run, so their difference is less sure. In the transmission's longer slab r²SCAN leaves a force of 0.17 eV/Å on a relaxed atom.", "r²SCAN": 0.321, "PBEsol": 0.281, "LAK": 0.37}, {"member": "Si", "note": "The clean boundary has 0.858 fΩ m² in r²SCAN. In r²SCAN and PBEsol and LAK this cell or the clean one lacks the second, refined self-consistent run, so their difference is less sure. In the transmission's longer slab r²SCAN leaves a force of 0.17 eV/Å on a relaxed atom.", "r²SCAN": 0.267, "PBEsol": 0.25, "LAK": 0.291}, {"member": "Sn", "note": "The clean boundary has 0.858 fΩ m² in r²SCAN. In r²SCAN and PBEsol and LAK this cell or the clean one lacks the second, refined self-consistent run, so their difference is less sure. In the transmission's longer slab r²SCAN leaves a force of 0.16 eV/Å on a relaxed atom.", "r²SCAN": 0.142, "PBEsol": 0.135, "LAK": 0.161}, {"member": "Ta", "note": "The clean boundary has 0.858 fΩ m² in r²SCAN. In r²SCAN and PBEsol and LAK this cell or the clean one lacks the second, refined self-consistent run, so their difference is less sure. In the transmission's longer slab r²SCAN leaves a force of 0.16 eV/Å on a relaxed atom.", "r²SCAN": -0.021, "PBEsol": -0.025, "LAK": -0.016}, {"member": "Ti", "note": "The clean boundary has 0.858 fΩ m² in r²SCAN. In r²SCAN and PBEsol and LAK this cell or the clean one lacks the second, refined self-consistent run, so their difference is less sure. In the transmission's longer slab r²SCAN leaves a force of 0.16 eV/Å on a relaxed atom.", "r²SCAN": -0.041, "PBEsol": -0.04, "LAK": -0.04}, {"member": "W", "note": "The clean boundary has 0.858 fΩ m² in r²SCAN. In r²SCAN the guest hardly binds to this boundary, if at all, so it wouldn't gather there. Its site lies 3.8 Å from the plane, inside a grain. In r²SCAN and PBEsol and LAK this cell or the clean one lacks the second, refined self-consistent run, so their difference is less sure. In the transmission's longer slab r²SCAN leaves a force of 0.15 eV/Å on a relaxed atom.", "r²SCAN": 0.016, "PBEsol": 0.014, "LAK": 0.02}, {"member": "Zn", "note": "The clean boundary has 0.858 fΩ m² in r²SCAN. In r²SCAN and PBEsol and LAK this cell or the clean one lacks the second, refined self-consistent run, so their difference is less sure. In the transmission's longer slab r²SCAN leaves a force of 0.17 eV/Å on a relaxed atom.", "r²SCAN": 0.305, "PBEsol": 0.277, "LAK": 0.345}], "agreement": {"margin": 0.026, "PBEsol against r²SCAN": {"on_each_member's_sign": {"agree": 19, "disagree": 0, "too_close_to_tell": 3}, "on_each_pair's_order": {"agree": 200, "disagree": 0, "too_close_to_tell": 31}, "mean_difference": -0.0188, "mean_absolute_difference_as_percent_of_the_mean_size": 11.0, "mean_absolute_difference_in_changes_between_members_as_percent_of_their_mean_size": 12.3}, "LAK against r²SCAN": {"on_each_member's_sign": {"agree": 18, "disagree": 0, "too_close_to_tell": 3}, "on_each_pair's_order": {"agree": 181, "disagree": 0, "too_close_to_tell": 29}, "mean_difference": 0.0227, "mean_absolute_difference_as_percent_of_the_mean_size": 13.2, "mean_absolute_difference_in_changes_between_members_as_percent_of_their_mean_size": 12.9}}}]}